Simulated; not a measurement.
{"formula": "Pb3V4O3F19", "space_group": "Cc", "property": "relaxed structure and formation energy", "method": {"name": "r²SCAN+U (U = 1 eV on V)", "program": "dft", "known_error": "On oxides and halides with a U in our tests, it missed measured formation enthalpies by 0.03 eV per atom and volumes by 1% on average. Its competing phases and elements may have used any of our builds. Put on one zero, their energies agreed within 0.13 meV per atom in nine of ten, but about one magnetic run in fifty ended in another state."}, "notes": ["DFT took every step of the relaxation. No distortion of lower symmetry was looked for, except any that an order of spins or orbitals brings, so the crystal may be unstable against one.", "The values with spin–orbit coupling rest on a further run, with no atom moved and the spins started along c. All the others leave it out. In our tests on four compounds of Pb, formation energies lay 0.12 eV per atom below measured enthalpies on average without the coupling, and 0.03 below with it.", "The hull is built from a list of measured and predicted phases of these elements, in the same method. Most of those were relaxed by a learned potential and then loosely by DFT, which in a few left the potential's cell as it was.", "The energies of the metals with a U, and of O₂, F₂ and Cl₂, each have a shift that is fitted to measured formation enthalpies.", "In our tests on fluorides of Cr and Co, the method favoured the metal's higher valence by about 0.2 eV per metal atom, which bears on the energy above the hull.", "A label such as Pb1 counts that element's sites, in the structure's order.", "The formation energy is relative to fcc Pb, V's fitted energy, O₂'s fitted energy and F₂'s fitted energy.", "In our tests on five chlorides and bromides, the gap in r²SCAN with a U was up to 1.5 eV too narrow. We have tested no fluoride, whose gap may be several eV too narrow.", "r²SCAN+U can choose the wrong magnetic order, or give one to a crystal that really has none.", "A U can give moments to a compound with one d electron that really has none, as it does the metal SrVO₃, and VO₂, whose ions really pair.", "With a U, an order of the d orbitals can distort a crystal far more than it really does."], "caution": "Some of these results are doubtful; see the notes after them.", "values": {"formation_energy_eV_per_atom": -2.776, "energy_above_hull_meV_per_atom": 0, "band_gap_eV": 1.48, "gap_is_direct": true, "least_direct_gap_eV": 1.48, "density_g_per_cm3": 5.08, "volume_Å3_per_atom": 13.92, "magnetic_order": "ferromagnetic", "kind_of_order_is_decided_in_this_method": false, "net_moment_μB_per_formula_unit": 1.0, "formation_energy_with_spin_orbit_eV_per_atom": -2.734, "band_gap_with_spin_orbit_eV": 1.48, "dimensions_of_bonding": 3, "is_polar": true, "nearest_neighbours_Å": {"V–O": 1.55, "V–F": 1.79, "Pb–F": 2.38}, "neighbours": {"Pb1, Pb2 and Pb3": "8 F at 2.38 to 2.77 Å [more F from 2.96 Å]", "V1, V2 and V3": "1 O at 1.55 Å and 5 F (4 at 1.79 to 1.87 and 1 at 2.42 to 2.57 Å)", "V4": "6 F at 1.79 to 1.89 Å [VF₆ octahedron]", "O1, O2 and O3": "1 V at 1.55 Å", "F1, F4, F5, F6, F8, F10, F11, F14, F17 and F19": "1 V at 1.79 to 1.86 Å and 1 Pb at 2.51 to 2.77 Å (V–F–Pb 121 to 151°)", "F2, F13 and F15": "2 V (1 at 1.82 to 1.89 and 1 at 2.42 to 2.57 Å) and 1 Pb at 2.58 to 2.70 Å", "F3 and F18": "1 V at 1.85 to 1.86 Å and 1 Pb at 2.43 to 2.48 Å (V–F–Pb 141 to 145°)", "F7, F9 and F12": "1 V at 1.85 to 1.87 Å and 2 Pb at 2.65 to 2.74 Å", "F16": "3 Pb (1 at 2.38, 1 at 2.41 and 1 at 2.42 Å)"}, "shortest_distances_of_other_pairs_Å": {"Pb–V": 3.7}, "lowest_mixture_of_other_formulas": [{"formula": "PbV2O2F8", "space_group": "P-1", "share_of_atoms": 0.672, "formation_energy_eV_per_atom": -2.74, "structure_is_from": "the Materials Project"}, {"formula": "Pb2VF8", "space_group": "C2/m", "share_of_atoms": 0.284, "formation_energy_eV_per_atom": -2.812, "structure_is_from": "Alexandria"}, {"formula": "VF4", "space_group": "P2_1/c", "share_of_atoms": 0.043, "formation_energy_eV_per_atom": -2.985}], "energy_above_that_mixture_meV_per_atom": -4}, "structure": {"cell": {"a": 10.189, "b": 17.669, "c": 8.97, "beta": 90.79}, "sites": [["Pb", "4a", 0, 0.037, 0], ["Pb", "4a", 0.0759, 0.2686, 0.0163], ["Pb", "4a", 0.1941, 0.3079, 0.5105], ["V", "4a", 0.1951, 0.4643, 0.169], ["V", "4a", 0.2387, 0.1172, 0.6732], ["V", "4a", 0.3456, 0.1494, 0.1768], ["V", "4a", 0.4269, 0.3329, 0.8905], ["O", "4a", 0.0915, 0.4937, 0.7625], ["O", "4a", 0.3348, 0.0764, 0.2712], ["O", "4a", 0.3558, 0.0854, 0.7654], ["F", "4a", 0.0173, 0.0998, 0.283], ["F", "4a", 0.0742, 0.1786, 0.5186], ["F", "4a", 0.0984, 0.0689, 0.763], ["F", "4a", 0.0992, 0.419, 0.0256], ["F", "4a", 0.1889, 0.201, 0.7742], ["F", "4a", 0.1985, 0.3705, 0.2596], ["F", "4a", 0.2025, 0.1366, 0.0494], ["F", "4a", 0.2147, 0.0485, 0.5277], ["F", "4a", 0.2439, 0.457, 0.5438], ["F", "4a", 0.2451, 0.2196, 0.2695], ["F", "4a", 0.2796, 0.3439, 0.7692], ["F", "4a", 0.3322, 0.182, 0.5488], ["F", "4a", 0.3403, 0.2677, 0.0111], ["F", "4a", 0.3502, 0.4823, 0.2692], ["F", "4a", 0.3679, 0.4125, 0.0135], ["F", "4a", 0.4258, 0.3335, 0.4831], ["F", "4a", 0.4585, 0.1264, 0.0323], ["F", "4a", 0.4869, 0.1977, 0.2667], ["F", "4a", 0.4866, 0.2523, 0.7767]], "relaxed_in": "r²SCAN+U (U = 1 eV on V)", "before_relaxation": {"source": "a calculated one from the Materials Project", "space_group": "P31c", "cell": {"a": 10.408, "c": 9.298}, "sites": [["Pb", "6c", 0.0748, 0.4653, 0], ["V", "2b", "1/3", "2/3", 0.4049], ["V", "6c", 0.0732, 0.7676, 0.6803], ["O", "6c", 0.0079, 0.8425, 0.2721], ["F", "2b", "1/3", "2/3", 0.9915], ["F", "6c", 0.0436, 0.6027, 0.7856], ["F", "6c", 0.088, 0.7224, 0.0642], ["F", "6c", 0.0984, 0.2595, 0.5345], ["F", "6c", 0.1343, 0.3973, 0.7667], ["F", "6c", 0.1718, 0.6387, 0.5294], ["F", "6c", 0.191, 0.5093, 0.2942]]}}, "notes_on_the_results": {"notes": ["The crystal's relaxation began in space group P31c with 58 atoms in the primitive cell, and didn't keep that symmetry.", "Through its 8 F, each Pb shares edges with 2 Pb and 1 V, and corners with 6 V. Through their 1 O and 5 F, V1 to V3 each share an edge with 1 Pb, and corners with 4 Pb and 1 V (V–F–V 147 to 149°). Through its 6 F, V4 shares corners with 6 Pb and 3 V (V–F–V 147 to 149°).", "No other structure of this formula was found to lie lower.", "The magnetic order is undecided, since the lowest states are too close to rank with confidence. The spins lie 7.4 Å or more apart and hardly couple, so they would be paramagnetic at all but the lowest temperatures.", "Occupations of the d shells' natural orbitals, out of 1 for each spin, with U = 1 eV on V: V4, majority 0.98, 0.31, 0.26, 0.19 × 2 and minority 0.27, 0.26, 0.16 × 2, 0.12; V1, 0.40, 0.34, 0.33, 0.29, 0.17 in both spins; V2, 0.40, 0.34, 0.33, 0.29, 0.17 in both spins; V3, 0.40, 0.34, 0.33, 0.29, 0.17 in both spins.", "The electrons with a U may settle in several states, and this is the lowest that a search found in this cell. The orbitals with a U have less symmetry than the starting structure, and the atoms were free to follow.", "The band gap is direct, at the zone-boundary point k = (0.5, 0.5, −0.5). Both edges of the gap belong to the majority spin. The conduction bands are as low at the zone-boundary point k = (0.5, 0.5, 0), to within 0.01 eV. Here k is in the reciprocal axes of the conventional cell."]}, "run_times": {"relaxation_and_ground_state": ["The learned potential PET-OMat, first guess at the structure, which DFT may not use (58 atoms): 13 s on 4 vCPUs (AMD EPYC).", "r²SCAN+U single point (58 atoms, 12 k-points, spin-polarised): 95 s on 16 vCPUs (AMD EPYC).", "r²SCAN+U search for the lowest filling of the orbitals, 6 runs (58 atoms, spin-polarised, light settings): from 63 s (6 k-points) to 30 min (2×2×2 k-mesh) on 16 vCPUs, summing to 64 min.", "r²SCAN+U single point, 35 runs (spin-polarised): from 17 s (58 atoms, 8 k-points, light settings) to 2.1 min (116 atoms, 6 k-points, light settings) on 16 vCPUs, summing to 33 min.", "r²SCAN+U single point, 2 runs (58 atoms, 8 k-points, light settings): 25 to 26 s each on 4 vCPUs (Intel Xeon).", "r²SCAN+U relaxation, 10 runs (58 atoms, spin-polarised): from 70 s (12 k-points, 7 steps) to 7.5 min (12 k-points, 22 steps) on 16 vCPUs (AMD EPYC), summing to 40 min.", "r²SCAN+U single point with band energies, 3 runs (58 atoms, spin-polarised): from 38 s (8 k-points, bands at 14 k-points) to 2.7 min (60 k-points, bands at 27 k-points) on 16 vCPUs (AMD EPYC), summing to 5.4 min.", "r²SCAN+U+SOC single point with band energies (58 atoms, 8 k-points, bands at 14 k-points): 2.3 min on 16 vCPUs (AMD EPYC).", "Together these used 39 vCPU-hours."]}}